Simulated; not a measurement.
{"formula": "GaCrF5", "space_group": "C2/c", "property": "orbital make-up of the electronic states", "method": {"name": "r²SCAN+U (U = 1 eV on Cr), with Löwdin's projections of the states", "program": "our DFT code", "known_error": "In our tests on eleven compounds of Cr to Ni, VASP's U, which acts on other orbitals than our DFT code's, gave the d states 1 to 9 points more of the valence edge, in one made the lowest empty state another band's, and moved the d states' centre up by up to 0.4 eV and the anion's p down by up to 0.6 in the five where those were compared, while another choice of orbitals often changes a share by 10 to 60% of itself."}, "notes": ["Our DFT code projects the states on free atoms' orbitals, made orthogonal by Löwdin's method, and our own script averages over energy, so counts and shares are approximate.", "A shell's centre is the mean energy of the middle 80% of its filled states, over all its element's atoms, and its marks are the means around their 10% and 90% points. Its count includes its share of the bonds, so a formally empty shell has one too.", "What a shell has below the lowest energy that is counted, as in the 2s bands of N, O and F, is left out, so its count can be short.", "Energies are from the valence-band top, and states are counted down to −12 eV, or −17 for Ga 4s. A shell may have gaps between its marks, so its centre is a mean and needn't be a level. Weight in a distant band can pull a mark far out, and the centre too.", "The U lowers the filled states of the shell that it acts on and raises the empty ones, so these figures depend on its size.", "The shares of the highest filled and the lowest empty state are means over any states that are degenerate with them. Those within 0.3 eV can differ, since a flatter band nearby can outweigh that state.", "The rest of the states lies in shells that aren't named, such as most elements' outer s, or in no orbital, as between the atoms. Most metals' empty p shells aren't projected on, so their neighbours' counts and shares take in part of that weight.", "The remaining notes are on the crystal's structure and ground state.", "In our tests on five chlorides and bromides, the gap in r²SCAN with a U was up to 1.5 eV too narrow. We have tested no fluoride, whose gap may be several eV too narrow.", "r²SCAN+U can choose the wrong magnetic order, or give one to a crystal that really has none."], "caution": "The crystal's structure or ground state is in some doubt; see the notes after the results.", "values": {"filled_shells": {"Ga 4s": {"electrons_per_atom": 0.4, "centre_eV": -9.65, "lower_mark_eV": -10.2, "upper_mark_eV": -7.8}, "Ga 4p": {"electrons_per_atom": 0.5, "centre_eV": -7.36, "lower_mark_eV": -8.8, "upper_mark_eV": -5.7}, "Cr 3d": {"electrons_per_atom": 4.3, "centre_eV": -1.32, "lower_mark_eV": -5.9, "upper_mark_eV": 0.0}, "F 2p": {"electrons_per_atom": 5.6, "centre_eV": -5.84, "lower_mark_eV": -8.0, "upper_mark_eV": -4.7}}, "shares_within_0.3_eV_of_the_valence_band_top_percent": {"Cr 3d": 86, "F 2p": 10, "the rest": 3}, "shares_within_0.3_eV_of_the_conduction_band_bottom_percent": {"Cr 3d": 73, "Ga 4s": 7, "F 2p": 6, "the rest": 13}, "shares_of_the_highest_filled_state_percent": {"Cr 3d": 85, "F 2p": 11, "the rest": 3}, "shares_of_the_lowest_empty_state_percent": {"Cr 3d": 72, "Ga 4s": 10, "F 2p": 3, "the rest": 15}}, "structure": {"cell": {"a": 8.5, "b": 6.272, "c": 7.484, "beta": 116.08}, "sites": [["Ga", "4a", 0, 0, 0], ["Cr", "4e", 0, 0.4842, 0.25], ["F", "4e", 0, 0.0324, 0.25], ["F", "8f", 0.008, 0.2992, 0.9898], ["F", "8f", 0.2453, 0.0146, 0.6236]], "relaxed_in": "r²SCAN+U (U = 1 eV on Cr)", "starting_structure": "a calculated one from the Alexandria database"}, "ground_state": {"method": "r²SCAN+U", "program": "our DFT code", "energy_above_hull_meV_per_atom": 60, "magnetic_order": "antiferromagnetic"}, "notes_on_the_results": {"notes": ["The remaining notes are on the crystal's structure and ground state.", "The electrons with a U may settle in several states, and this is the lowest that a search found in this cell."]}, "run_times": {"this_property": ["Our DFT code, r²SCAN+U single point with density of states (14 atoms, 6×6×6 k-mesh, 12×12×12 k-mesh for the density of states, spin-polarised): 2.2 min on 16 vCPUs (AMD EPYC)."]}}